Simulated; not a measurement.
{"formula": "FeCl3F4", "space_group": "P-1", "property": "magnetic ground state among collinear orders", "method": {"name": "r²SCAN+U+rVV10 (U = 2.5 eV on Fe)", "program": "dft", "known_error": "On oxides and halides with a U in our tests, it told rightly whether a magnet has a net moment or is an antiferromagnet in 158 of 184, missed measured ordered moments by 0.3 μB on average, and gave an order to 10 of 11 that really have none. Its competing phases and elements may have used any of our builds. Put on one zero, their energies agreed within 0.13 meV per atom in nine of ten, but about one magnetic run in fifty ended in another state."}, "notes": ["The moments are spins alone, and a site's is that within a sphere whose radius is about 0.4 of its atom's shortest bond.", "A label such as Cl2 counts that element's sites, in the structure's order."], "caution": "Some of these results are doubtful; see the notes after them.", "values": {"magnetic_order": "antiferromagnetic", "kind_of_order_is_decided_in_this_method": true, "net_moment_μB_per_formula_unit": 0.0, "site_moments_μB": {"Fe": [3.99, -3.99], "Cl2": [0.16, -0.16], "Cl3": [0.16, -0.16], "F1": [0.11, -0.11], "F3": [0.11, -0.11]}, "list_of_orders": [{"order": "the ground state's order (spins opposed in all of the Fe–Fe pairs at 3.18 Å, all at 3.91 Å, none at 6.41 Å and none at 8.02 Å)", "energy_meV_per_magnetic_atom": -57}, {"order": "spins opposed in all of the Fe–Fe pairs at 3.18 Å, all at 3.91 Å, all at 6.41 Å and all at 8.02 Å", "energy_meV_per_magnetic_atom": -56}, {"order": "spins opposed in none of the Fe–Fe pairs at 3.18 Å, all at 3.91 Å, none at 6.41 Å and all at 8.02 Å", "energy_meV_per_magnetic_atom": -51}, {"order": "spins opposed in none of the Fe–Fe pairs at 3.18 Å, all at 3.91 Å, all at 6.41 Å and none at 8.02 Å", "energy_meV_per_magnetic_atom": -50}, {"order": "parallel spins", "energy_meV_per_magnetic_atom": 0}]}, "structure": {"cell": {"a": 3.893, "b": 8.891, "c": 9.558, "alpha": 63.16, "beta": 93.31, "gamma": 89.16}, "sites": [["Fe", "2i", -0.0325, 0.013, 0.3275], ["Cl", "2i", 0.3313, 0.41, 0.0376], ["Cl", "2i", 0.3081, 0.6222, 0.3058], ["Cl", "2i", 0.4139, 0.5911, 0.6277], ["F", "2i", 0.0703, 0.796, 0.8684], ["F", "2i", 0.0161, 0.8459, 0.5564], ["F", "2i", -0.0412, 0.8439, 0.2634], ["F", "2i", 0.5307, 0.9863, 0.6638]], "relaxed_in": "r²SCAN+U+rVV10 (U = 2.5 eV on Fe)", "starting_structure": "a calculated one from the Alexandria database"}, "ground_state": {"method": "r²SCAN+U+rVV10", "program": "dft", "energy_above_hull_meV_per_atom": 74}, "notes_on_the_results": {"notes": ["By their coarse meshes of k-points, the list's energies can be several meV off.", "The crystal's relaxation moved far from the starting structure.", "Spins are opposed in all of the Fe–Fe pairs at 3.19 Å and in all at 3.89 Å. The spins form (101) layers 1.4 to 2.0 Å apart, two up and two down. The pairs that F bridges at over 140° are Fe–F–Fe at 3.89 Å (175°), all opposed.", "This is the lowest state found from 22 collinear starts. The list's distances and energies, per Fe, are from rougher runs with fewer k-points, on the structure relaxed from parallel spins. With the two compared states relaxed and with the full k-points, this state lies 60 meV per Fe below parallel spins. The list leaves out further states, from −12.6 up.", "The electrons with a U may settle in several states, and this is the lowest that a search found in this cell.", "The crystal comes out as a metal with its U, which suits insulators: a U favours moments, and an order of charges or orbitals that would open a gap can be missed."]}}